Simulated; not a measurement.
{"formula": "LaIn2AlS6", "space_group": "C2/c", "property": "Bader charges", "method": {"name": "r²SCAN+rVV10, with Bader's analysis of the density", "program": "our DFT code", "known_error": "In our tests on over 100 crystals, our DFT code's and VASP's mean charges of an element differed by 0.01 e in the median, and by about 0.3 e at most, in perchlorates, where our DFT code's match a calculation with all the electrons."}, "notes": ["Sites are numbered by element in the order of the structure's list, and are given only where an element's atoms differ by 0.05 e or more.", "A Bader charge is not an oxidation state: in a salt it's usually smaller, and in an alloy it also counts how the atoms share the space.", "Our own script averages the atoms' charges, and gives any maximum of the density on a bond between two like atoms of a non-metal or metalloid to those atoms.", "The remaining notes are on the crystal's structure and ground state.", "The gap in r²SCAN+rVV10 is typically 20 to 30% too narrow, by our tests."], "values": {"mean_charges_e": {"La": 1.99, "In": 1.39, "Al": 2.35, "S": -1.18}, "charges_of_unlike_sites_e": {"S1": -1.28, "S2": -1.28, "S3": -0.99}, "mean_basin_volumes_Å3": {"La": 21.2, "In": 18.8, "Al": 5.4, "S": 30.9}}, "structure": {"cell": {"a": 13.05, "b": 11.237, "c": 7.409, "beta": 113.32}, "sites": [["La", "4e", 0, 0.1618, 0.25], ["In", "8f", 0.1805, 0.4411, 0.1888], ["Al", "4e", 0, 0.8214, 0.25], ["S", "8f", 0.1098, 0.0578, 0.6541], ["S", "8f", 0.1264, 0.2459, 0.0313], ["S", "8f", 0.1363, 0.3867, 0.4726]], "relaxed_in": "r²SCAN+rVV10", "starting_structure": "a calculated one from the Alexandria database"}, "ground_state": {"method": "r²SCAN+rVV10", "program": "our DFT code", "energy_above_hull_meV_per_atom": 106, "magnetic_order": "none"}, "run_times": {"this_property": ["Our DFT code, r²SCAN+rVV10 single point with Bader charges (20 atoms, 75 k-points): 14 s on 16 vCPUs (AMD EPYC)."]}}